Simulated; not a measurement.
{"formula": "Pb2ScNbO6", "space_group": "P2_1/c", "property": "Bader charges", "method": {"name": "r²SCAN, with Bader's analysis of the density", "program": "our DFT code", "known_error": "In our tests on over 100 crystals, our DFT code's and VASP's mean charges of an element differed by 0.01 e in the median, and by about 0.3 e at most, in perchlorates, where our DFT code's match a calculation with all the electrons."}, "notes": ["A Bader charge is not an oxidation state: in a salt it's usually smaller, and in an alloy it also counts how the atoms share the space.", "Our own script averages the atoms' charges, and gives any maximum of the density on a bond between two like atoms of a non-metal or metalloid to those atoms.", "The values leave out spin–orbit coupling.", "The remaining notes are on the crystal's structure and ground state.", "The gap in r²SCAN is typically 20 to 30% too narrow, by our tests.", "With spin–orbit coupling a gap in r²SCAN is usually too narrow, so it needn't be nearer the real one than the gap without."], "structure": {"cell": {"a": 5.765, "b": 5.735, "c": 9.905, "beta": 125.41}, "sites": [["Pb", "4e", 0.2604, 0.0073, 0.751], ["Sc", "2a", 0, 0, 0], ["Nb", "2d", 0.5, 0, 0.5], ["O", "4e", 0.1969, 0.0035, 0.2576], ["O", "4e", 0.2752, 0.727, 0.0344], ["O", "4e", 0.3094, 0.2381, 0.0338]], "relaxed_in": "r²SCAN", "starting_structure": "a calculated one from the Alexandria database"}, "values": {"mean_charges_e": {"Pb": 1.42, "Sc": 2.12, "Nb": 2.86, "O": -1.3}, "mean_basin_volumes_Å3": {"Pb": 19.6, "Sc": 8.2, "Nb": 8.8, "O": 12.9}}, "ground_state": {"method": "r²SCAN", "program": "our DFT code", "energy_above_hull_meV_per_atom": 24, "magnetic_order": "none"}, "run_times": {"this_property": ["Our DFT code, r²SCAN single point with Bader charges (20 atoms, 150 k-points): 18 s on 16 vCPUs (Intel Xeon)."]}}